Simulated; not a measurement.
{"formula": "C7H7CuNO6", "space_group": "C2/c", "property": "electric field gradients and quadrupole couplings", "method": {"name": "r²SCAN+rVV10", "program": "dft", "known_error": "In our tests on 74 crystals, none a known magnet or with a U, 83 quadrupole couplings lay typically 10% from the measured ones, but small ones can be far off, and in four salts with nearly degenerate d orbitals Fe's Mössbauer splittings were mostly 1.6 to 3 times too large."}, "notes": ["The gradients are for atoms at rest. Vzz is the tensor's principal value of largest size. A coupling is the size of eQVzz/h, for the isotope's tabulated quadrupole moment Q (Stone, IAEA, INDC(NDS)-0833, 2021). A site's number counts its element's sites in the structure's order.", "The gradients are those of the magnetic state, whose order, uneven filling of the orbitals or slight distortion can give a site a gradient or an asymmetry that the structure's symmetry forbids. Where it makes a site's atoms differ, the largest is given. An NQR line leaves out the hyperfine field of that order, which would split it.", "Our tests had no ²H, and no ¹⁴N in a molecule. Where water or a CH₃, NH₃ or NH₄ group turns, a measured coupling is an average, and can be far smaller.", "The remaining notes are on the crystal's structure and ground state.", "r²SCAN binds monovalent Cu in oxides too weakly against divalent Cu and the metal, by about 0.1 eV for each Cu atom in our test against measurement. So it makes Cu₂O unstable against CuO and Cu, though the real one is stable.", "Without a U, the gap in r²SCAN+rVV10 of a compound with moments on an open d shell can be several times too narrow.", "r²SCAN+rVV10 can choose the wrong magnetic order, or give one to a crystal that really has none."], "caution": "Some of these results are doubtful; see the notes after them.", "structure": {"cell": {"a": 10.082, "b": 11.804, "c": 6.843, "beta": 105.83}, "sites": [["N", "4e", 0, 0.1606, 0.25], ["H", "4e", 0, 0.8343, 0.25], ["H", "8f", -0.0773, 0.4056, 0.8874], ["H", "8f", 0.1096, 0.2746, 0.6004], ["H", "8f", 0.1959, 0.1532, 0.2147], ["Cu", "4e", 0, 0.3376, 0.25], ["C", "4e", 0, 0.926, 0.25], ["C", "8f", 0.1108, 0.1028, 0.2336], ["C", "8f", 0.1167, 0.0148, 0.7389], ["C", "8f", 0.2438, 0.0778, 0.7297], ["O", "8f", 0.0406, 0.3342, 0.5428], ["O", "8f", 0.1444, 0.4761, 0.2484], ["O", "8f", 0.2345, 0.1825, 0.7005]], "relaxed_in": "r²SCAN+rVV10", "starting_structure": "a measured one from the Crystallography Open Database"}, "values": {"sites": {"N": {"Vzz_1e21_V_per_m2": -6.46, "asymmetry": 0.16, "isotope": "14N", "quadrupole_coupling_size_MHz": 3.19, "highest_NQR_line_MHz": 2.52}, "H1": {"Vzz_1e21_V_per_m2": 2.77, "asymmetry": 0.02, "isotope": "2H", "quadrupole_coupling_size_MHz": 0.192, "highest_NQR_line_MHz": 0.145}, "H2": {"Vzz_1e21_V_per_m2": 3.07, "asymmetry": 0.12, "isotope": "2H", "quadrupole_coupling_size_MHz": 0.212, "highest_NQR_line_MHz": 0.166}, "H3": {"Vzz_1e21_V_per_m2": 2.92, "asymmetry": 0.14, "isotope": "2H", "quadrupole_coupling_size_MHz": 0.202, "highest_NQR_line_MHz": 0.158}, "H4": {"Vzz_1e21_V_per_m2": 2.78, "asymmetry": 0.04, "isotope": "2H", "quadrupole_coupling_size_MHz": 0.192, "highest_NQR_line_MHz": 0.146}, "Cu": {"Vzz_1e21_V_per_m2": 17.9, "asymmetry": 0.77, "Vzz_axis": "towards a neighbouring O", "isotope": "63Cu", "quadrupole_coupling_size_MHz": 95.0, "highest_NQR_line_MHz": 52.0}, "C1": {"Vzz_1e21_V_per_m2": 4.49, "asymmetry": 0.08}, "C2": {"Vzz_1e21_V_per_m2": 3.76, "asymmetry": 0.78}, "C3": {"Vzz_1e21_V_per_m2": 2.45, "asymmetry": 0.34}, "C4": {"Vzz_1e21_V_per_m2": 3.53, "asymmetry": 0.2}, "O1": {"Vzz_1e21_V_per_m2": -12.0, "asymmetry": 0.61, "isotope": "17O", "quadrupole_coupling_size_MHz": 7.45, "highest_NQR_line_MHz": 2.1}, "O2": {"Vzz_1e21_V_per_m2": -10.1, "asymmetry": 0.92, "isotope": "17O", "quadrupole_coupling_size_MHz": 6.26, "highest_NQR_line_MHz": 1.68}, "O3": {"Vzz_1e21_V_per_m2": -12.5, "asymmetry": 0.55, "isotope": "17O", "quadrupole_coupling_size_MHz": 7.75, "highest_NQR_line_MHz": 2.21}}}, "ground_state": {"method": "r²SCAN+rVV10", "program": "dft", "energy_above_hull_meV_per_atom": 157, "magnetic_order": "ferromagnetic", "kind_of_order_is_decided_in_this_method": false}, "notes_on_the_results": {"notes": ["By Löwdin's projections, Cu's d orbitals hold 9.27 electrons, and dxy + dx²−y² − (dxz + dyz)/2 − dz² is +0.61, with z along the axis of Vzz. These counts move charge from anions to cations, so they compare only between sites with like neighbours, and to about 0.03 electron. A positive imbalance makes Vzz more positive, but uneven p orbitals, which aren't counted, often outweigh it.", "Where the asymmetry is near 1, Vzz's sign and axis say little.", "The remaining notes are on the crystal's structure and ground state.", "Its volume ends 10% smaller than in the measured structure from which it began. The calculation leaves out thermal and zero-point expansion.", "The magnetic order is undecided, since the lowest states are too close to rank with confidence.", "The gap depends on the order: in r²SCAN+rVV10 and on the same k-points, another state, with opposed spins and no net moment, has a gap that is 0.14 eV wider."]}, "run_times": {"this_property": ["r²SCAN+rVV10 single point with electric field gradients (44 atoms, 96 k-points, spin-polarised): 47 s on 16 vCPUs (AMD EPYC).", "r²SCAN+rVV10 single point (44 atoms, 96 k-points, spin-polarised): 45 s on 16 vCPUs (AMD EPYC).", "Together these used 25 vCPU-minutes."]}}